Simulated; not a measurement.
{"formula": "V5MoRu4", "space_group": "P4/mmm", "property": "optical response and colour of a metal", "method": {"name": "r²SCAN", "program": "dft", "known_error": "In our tests on 21 metals, its reflectance near 633 nm missed the measured one by 4 percentage points in the median, but by 19 to 28 in copper, TiN and AuAl₂, and in an earlier test by 38 in VN."}, "notes": ["The spectrum is that of independent particles, without local fields or spin–orbit coupling. The free electrons' damping isn't calculated, but taken as 0.1 eV. The transitions between bands are smeared by 0.1 eV, and their lifetimes, which would smooth peaks and dips, are left out.", "A reflectance is a flat surface's at normal incidence, and the colour is that of its mirror reflection in daylight. They and ε are means over polarisations. The film is free-standing and has that mean ε, and the sunlight is AM1.5G. The sphere is far smaller than the wavelength, and a value for a range is a mean over photon energy. The dip is the lowest clear local minimum from 390 to 750 nm, and its place is only rough.", "These are the figures of the magnetic order that is given, and can change much with that order. The plasma energy and colour can be far off if the moments are false.", "The lowest plasmon is taken as the first energy at which ε₁ rises through zero with an ε₂ under 2, or under 5 if that zero is sharp. The strongest peak of energy loss can lie far higher. Over 8 eV ε₁ often grazes zero, so the plasmon can be many eV wide, and another zero could have counted. Its energy hasn't been tested against measurement.", "The remaining notes are on the crystal's structure and ground state.", "r²SCAN can give a metal moments that are too large, or that the real one lacks, and can choose the wrong order."], "structure": {"cell": {"a": 3.005, "c": 15.045}, "sites": [["V", "1a", 0, 0, 0], ["V", "2g", 0, 0, 0.1992], ["V", "2g", 0, 0, 0.4004], ["Mo", "1d", 0.5, 0.5, 0.5], ["Ru", "2h", 0.5, 0.5, 0.0986], ["Ru", "2h", 0.5, 0.5, 0.298]], "relaxed_in": "r²SCAN", "starting_structure": "a calculated one from the Alexandria database"}, "values": {"unscreened_plasma_energy_of_free_electrons_eV": 4.83, "least_unscreened_plasma_energy_over_polarisations_eV": 4.08, "polarisation_of_plasmon_and_onset": "across c", "lowest_plasmon_eV": 10.95, "interband_onset_eV": null, "reflectance_percent": {"450 nm": 63, "550 nm": 60, "633 nm": 61, "650 nm": 61}, "permittivity_at_633_nm": {"ε1": 5.5, "ε2": 36}, "dip_in_reflectance": {"wavelength_nm": 520, "reflectance_percent": 60}, "interband_ε2": {"0.5 eV": 75, "0.75 eV": 43, "1 eV": 38, "1.25 eV": 39, "1.5 eV": 39, "2 eV": 36, "3 eV": 32, "5 eV": 13}, "colour_CIELAB": {"L*": 82, "a*": 1, "b*": -2, "C*": 2}, "sunlight_absorbed_by_an_opaque_piece_percent": 36, "daylight_through_a_10_nm_film_percent": 11, "width_of_hyperbolic_range_eV": 0.0, "absorption_of_a_small_sphere_in_water_um2_per_um3": {"400 to 700 nm": 7.4, "700 to 1350 nm": 3.5}, "mean_interband_ε2_from_800_to_2500_nm": 43}, "ground_state": {"method": "r²SCAN", "program": "dft", "energy_above_hull_meV_per_atom": 22, "magnetic_order": "ferromagnetic"}, "notes_on_the_results": {"notes": ["The free electrons' plasma energy is 4.83 eV (5.2 across c and 4.1 along c). The plasmon is given for light polarised across c, where the crystal conducts best. That polarisation's ε₁ first rises through zero at 1.08 eV, but with an ε₂ of 41 that is too damped to count as a plasmon. The lowest zero that is sharp, or has little loss, is the plasmon at 10.95 eV.", "For light polarised across c, the ε₂ of the transitions between bands is already over 1 at 0.3 eV, the lowest energy that is looked at, so no onset is given. A clear window, in which it stays under 1 just above the plasmon, is looked for only where the plasmon lies under 5 eV.", "The absorption of a small sphere of it in water has no strong, clear peak between 0.5 and 5 eV, but rises to 31 μm² per μm³ by 5 eV. The sphere's plasmon needs ε₁ near −3.5 and a small ε₂.", "From 2.63 eV to 2.70 eV, ε₁ is negative for one polarisation and positive for another, and that is the widest of several such stretches. But to count as hyperbolic it has to be larger in size than ε₂ in both, and no such range is 0.05 eV wide. Within that stretch it comes nearest at 2.67 eV, where ε is 0.66 + 36i across c and −0.79 + 34i along c."]}, "run_times": {"this_property": ["r²SCAN single point with independent-particle optics (10 atoms, 676 k-points, 338-point k-mesh for the optics, 169 bands, k·p interpolation between the k-points, spin-polarised): 73 s on 16 vCPUs (AMD EPYC)."]}}